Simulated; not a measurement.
{"formula": "Pr2MgPdO6", "space_group": "P2_1/c", "property": "orbital make-up of the electronic states", "method": {"name": "r²SCAN, with Löwdin's projections of the states", "program": "our DFT code", "known_error": "In our tests on 61 crystals, our DFT code and VASP agreed within 0.05 eV on a centre and 1 point on a share nine times in ten, but another choice of orbitals often changes a share by 10 to 60% of itself, and typically moves a centre by 0.1 eV, or by 0.3 for an early metal's d and 0.7 for a metal's p."}, "notes": ["Our DFT code projects the states on free atoms' orbitals, made orthogonal by Löwdin's method, and our own script averages over energy, so counts and shares are approximate.", "A shell's centre is the mean energy of the middle 80% of its filled states, over all its element's atoms, and its marks are the means around their 10% and 90% points. Its count includes its share of the bonds, so a formally empty shell has one too.", "What a shell has below the lowest energy that is counted, as in the 2s bands of N, O and F, is left out, so its count can be short.", "Energies are from the valence-band top, and states are counted down to −12 eV. A shell may have gaps between its marks, so its centre is a mean and needn't be a level. Weight in a distant band can pull a mark far out, and the centre too.", "The shares of the highest filled and the lowest empty state are means over any states that are degenerate with them. Those within 0.3 eV can differ, since a flatter band nearby can outweigh that state.", "The rest of the states lies in shells that aren't named, such as most elements' outer s, or in no orbital, as between the atoms. Most metals' empty p shells aren't projected on, so their neighbours' counts and shares take in part of that weight.", "The d shell of Pr is wide enough to take in part of the neighbours' states, so its weight in the filled states can be too high.", "The remaining notes are on the crystal's structure and ground state.", "Pr is calculated as trivalent, with its 4f electrons held in the core, so their moment and levels are left out. Its PAW file is pslibrary's, regenerated with an added f projector that was set by agreement with VASP.", "Pr's filled 4f level can really lie above the anions' bands, and narrow the gap greatly.", "The gap in r²SCAN is usually too narrow, unless a real 4f level lies inside it."], "values": {"filled_shells": {"Pr 5d": {"electrons_per_atom": 1.2, "centre_eV": -2.78, "lower_mark_eV": -5.0, "upper_mark_eV": -0.9}, "Pd 4d": {"electrons_per_atom": 7.8, "centre_eV": -3.7, "lower_mark_eV": -5.5, "upper_mark_eV": -0.4}, "O 2p": {"electrons_per_atom": 5.0, "centre_eV": -2.34, "lower_mark_eV": -4.9, "upper_mark_eV": -0.6}}, "shares_within_0.3_eV_of_the_valence_band_top_percent": {"O 2p": 65, "Pd 4d": 30, "Pr 5d": 3, "the rest": 3}, "shares_within_0.3_eV_of_the_conduction_band_bottom_percent": {"O 2p": 44, "Pd 4d": 42, "Pr 5d": 3, "the rest": 11}, "shares_of_the_highest_filled_state_percent": {"O 2p": 64, "Pd 4d": 31, "Pr 5d": 3, "the rest": 2}, "shares_of_the_lowest_empty_state_percent": {"Pd 4d": 43, "O 2p": 41, "Pr 5d": 3, "the rest": 13}}, "structure": {"cell": {"a": 5.515, "b": 5.643, "c": 9.581, "beta": 125.03}, "sites": [["Pr", "4e", 0.2619, 0.0512, 0.7497], ["Mg", "2a", 0, 0, 0], ["Pd", "2d", 0.5, 0, 0.5], ["O", "4e", 0.1675, 0.0213, 0.2529], ["O", "4e", 0.2562, 0.7058, 0.0454], ["O", "4e", 0.3427, 0.2119, 0.0463]], "relaxed_in": "r²SCAN", "starting_structure": "a calculated one from the Alexandria database"}, "ground_state": {"method": "r²SCAN", "program": "our DFT code", "energy_above_hull_meV_per_atom": 0, "magnetic_order_without_4f_moments": "none"}, "run_times": {"this_property": ["Our DFT code, r²SCAN single point with density of states (20 atoms, 100 k-points, 700-point k-mesh for the density of states): 79 s on 16 vCPUs (Intel Xeon)."]}}